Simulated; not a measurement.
{"formula": "Y5Si3N9", "space_group": "Cmce", "property": "relaxed structure and formation energy", "method": {"name": "r²SCAN", "program": "dft", "known_error": "On compounds other than oxides and halides in our tests, it missed measured formation enthalpies by 0.06 eV per atom and volumes by 1.6% on average. Its competing phases and elements may have used any of our builds. Put on one zero, their energies agreed within 0.13 meV per atom in nine of ten, but about one magnetic run in fifty ended in another state."}, "notes": ["A learned potential took the relaxation's first steps, and DFT finished it. No distortion of lower symmetry was looked for, except any that an order of spins or orbitals brings, so the crystal may be unstable against one.", "The hull is built from a list of measured and predicted phases of these elements, in the same method. Most of those were relaxed by a learned potential and then loosely by DFT, which in a few left the potential's cell as it was.", "In our tests the cohesive energies of 22 transition metals missed by 0.4 eV per atom on average, and a compound carries its elements' errors in proportion.", "A label such as Y1 counts that element's sites, in the structure's order.", "The formation energy is relative to hcp Y (ferromagnetic in r²SCAN, unlike the real metal; the moments lower that metal by about 40 meV per Y atom), diamond Si and N₂ molecules.", "Our list of phases has no other structure of this formula, so none was compared.", "The relaxed crystal is itself among the listed phases, one from the Materials Project.", "The gap in r²SCAN is typically 20 to 30% too narrow, by our tests."], "values": {"formation_energy_eV_per_atom": -1.634, "energy_above_hull_meV_per_atom": 75, "cohesive_energy_eV_per_atom": 6.2, "band_gap_eV": 2.35, "gap_is_direct": false, "least_direct_gap_eV": 2.37, "density_g_per_cm3": 5.06, "volume_Å3_per_atom": 12.63, "magnetic_order": "none", "dimensions_of_bonding": 3, "is_polar": false, "nearest_neighbours_Å": {"Si–N": 1.69, "Y–N": 2.22}, "neighbours": {"Y1": "6 N (2 at 2.28, 2 at 2.37 and 2 at 2.70 Å), 8 Y at 3.34 to 3.50 Å and 2 Si at 3.52 Å", "Y2": "7 N at 2.30 to 2.54 Å, 4 Si (2 at 2.89, 1 at 2.95 and 1 at 3.10 Å) and 5 Y (2 at 3.34, 1 at 3.40 and 2 at 3.66 Å) [distorted YN₇ pentagonal bipyramid; 1 more Si at 3.62 Å]", "Y3": "10 N (1 at 2.22 and 9 at 2.60 to 3.10 Å), 5 Si at 2.92 to 3.37 Å and 6 Y at 3.35 to 3.46 Å", "Y4": "9 N at 2.30 to 3.30 Å, 4 Si (2 at 3.09, 1 at 3.10 and 1 at 3.35 Å) and 5 Y at 3.39 to 3.76 Å [2 more Si at 3.49 to 3.53 Å]", "Si1": "4 N (2 at 1.71 and 2 at 1.72 Å) and 4 Y (2 at 2.89 and 2 at 3.10 Å) [SiN₄ tetrahedron, angles 98 to 124°]", "Si2": "4 N (2 at 1.69 and 2 at 1.70 Å) and 5 Y at 2.95 to 3.10 Å [SiN₄ tetrahedron, angles 101 to 112°]", "Si3": "4 N (1 at 1.71, 1 at 1.73 and 2 at 1.76 Å) and 3 Y (1 at 2.92 and 2 at 3.09 Å) [SiN₄ tetrahedron, angles 104 to 114°]", "N1": "1 Si at 1.73 Å and 5 Y (1 at 2.30, 2 at 2.70 and 2 at 2.80 Å)", "N2": "1 Si at 1.70 Å and 4 Y (1 at 2.22, 1 at 2.54 and 2 at 2.57 Å)", "N3": "2 Si at 1.70 and 1.71 Å (140° apart) and 4 Y (1 at 2.33, 2 at 3.03 and 1 at 3.10 Å)", "N4": "2 Si at 1.69 and 1.71 Å (178° apart) and 4 Y at 2.49 to 2.76 Å", "N5": "1 Si at 1.76 Å and 5 Y at 2.28 to 2.85 Å", "N6": "1 Si at 1.72 Å and 4 Y (3 at 2.30 to 2.41 and 1 at 2.89 Å)"}, "shortest_distances_of_other_pairs_Å": {"Si–Si": 3.2}, "lowest_mixture_of_other_formulas": [{"formula": "Y3Si6N11", "space_group": "P4bm", "share_of_atoms": 0.588, "formation_energy_eV_per_atom": -1.534, "structure_is_from": "the Materials Project"}, {"formula": "YN", "space_group": "Fm-3m", "share_of_atoms": 0.412, "formation_energy_eV_per_atom": -1.959, "structure_is_from": "the Materials Project"}], "energy_above_that_mixture_meV_per_atom": 75}, "structure": {"cell": {"a": 10.281, "b": 10.913, "c": 15.314}, "sites": [["Y", "8d", 0.2053, 0, 0], ["Y", "8f", 0, 0.004, 0.1692], ["Y", "8f", 0, 0.01, 0.6093], ["Y", "16g", 0.2073, 0.2368, 0.3694], ["Si", "8e", 0.25, 0.4626, 0.25], ["Si", "8f", 0, 0.2374, 0.7243], ["Si", "8f", 0, 0.2433, 0.5156], ["N", "8f", 0, 0.1337, 0.9443], ["N", "8f", 0, 0.1481, 0.2997], ["N", "8f", 0, 0.2062, 0.1211], ["N", "16g", 0.1264, 0.1403, 0.738], ["N", "16g", 0.1346, 0.1451, 0.5026], ["N", "16g", 0.2307, 0.0364, 0.1519]], "relaxed_in": "r²SCAN", "before_relaxation": {"source": "a calculated one from the Materials Project", "space_group": "Cmce", "cell": {"a": 10.364, "b": 10.99, "c": 15.422}, "sites": [["Y", "8d", 0.2069, 0, 0], ["Y", "8f", 0, 0.0032, 0.1688], ["Y", "8f", 0, 0.0103, 0.6094], ["Y", "16g", 0.2057, 0.2361, 0.3692], ["Si", "8e", 0.25, 0.4625, 0.25], ["Si", "8f", 0, 0.2375, 0.724], ["Si", "8f", 0, 0.2433, 0.5156], ["N", "8f", 0, 0.1338, 0.9442], ["N", "8f", 0, 0.1481, 0.2997], ["N", "8f", 0, 0.206, 0.121], ["N", "16g", 0.1264, 0.1405, 0.7382], ["N", "16g", 0.1341, 0.1449, 0.5023], ["N", "16g", 0.231, 0.0365, 0.1519]]}}, "notes_on_the_results": {"notes": ["Through its 6 to 10 N, each Y shares faces with 3 to 8 Y and 0 to 2 Si, edges with 0 to 5 Y and 0 to 4 Si, and corners with 2 to 9 Y and 1 to 6 Si. Through its 4 N, Si1 shares faces with 2 Y, edges with 4 Y, and corners with 4 Y and 2 Si (Si–N–Si 178°). Through its 4 N, Si2 shares a face with 1 Y, edges with 6 Y, and corners with 1 Y and 3 Si (Si–N–Si 140 to 178°). Through its 4 N, Si3 shares a face with 1 Y, edges with 5 Y, and corners with 6 Y and 1 Si (Si–N–Si 140°).", "No moments survive from a start with parallel spins.", "The band gap is indirect, from the zone-boundary point k = (0, 1, 0) to a point near k = (0.59, 0, 0). At their nearest, the two edges' k-points lie 0.25 Å⁻¹ apart. The least direct gap lies at the zone-boundary point k = (0, 1, 0). Here k is in the reciprocal axes of the conventional cell."]}, "run_times": {"relaxation_and_ground_state": ["The learned potential PET-MAD, first guess at the structure, which DFT may not use (68 atoms): 15 s on 4 vCPUs (Intel Xeon).", "r²SCAN single point, 2 runs (68 atoms): 55 s (48 k-points) and 61 s (16 k-points, spin-polarised) on 4 vCPUs (Intel Xeon 6975P-C).", "r²SCAN relaxation (68 atoms, 16 k-points, 6 steps): 63 s on 4 vCPUs (Intel Xeon 6975P-C).", "r²SCAN single point with band energies (68 atoms, 16 k-points, bands at 21 k-points): 3 s on one H100 GPU.", "r²SCAN single point with band energies (68 atoms, 16 k-points, bands at 12 k-points): 91 s on 4 vCPUs (Intel Xeon Platinum 8375C).", "Together these used 19 vCPU-minutes and 3 s of an H100."]}}